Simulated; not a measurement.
{"material": "PdAs₂ on 3C-SiC(001)", "family": "contacts to silicon carbide", "design": {"semiconductor": "3C-SiC", "face": "(001)", "contact": "PdAs2"}, "name": "PdAs₂ on 3C-SiC(001)", "semiconductor": "3C-SiC", "semiconductor_face": "(001)", "contact": "PdAs2", "contact_structure": "relaxed from COD 9012346", "contact_space_group": "Pa-3", "spin": "none, so any magnetic order is left out", "terminating_element": null, "segregated_element": null, "method": "Periodic cells of alternating semiconductor and contact, each with two interfaces and its own orientation of the contact, which takes the strain. The learned potential PET-MAD chose each cell's endings and arrangement. Our DFT code then relaxed all but the semiconductor's middle in r²SCAN (PAW, 480 eV). A barrier joins r²SCAN's Fermi level to the bulk's HSE06 band edges through the electrostatic potential in that middle, with spin–orbit coupling in the valence edge. It and the interface energy are means of the cell's two interfaces. The interface energy is against the bulk semiconductor and the strained contact, whose strain energy is the learned potential's, at the chemical potentials given, which are in the middle of any range that is left free, and against the pure element for any added atoms. That with no reservoir has each cell at the potentials that favour it least, of those that the two crystals allow. A relaxation has settled once its forces are under 0.12 eV/Å and the next step promises under 0.03 eV, or once they are under 0.35 eV/Å and two steps have gained under 0.03 eV.", "check_against_measurements": {"summary": "This method failed its comparison with measurements on such contacts. Against 8 published barriers of cleanly laid or reacted contacts on bare 6H-SiC, it was 0.39 eV off (root mean square), and 0.18 eV too high on average. Seven more, on oxygen-covered 3C-SiC, were 0.71 eV too low. Over all 15, the difference between two contacts was 0.51 eV off, which is worse than the 0.41 eV of predicting none, and had the right sign in only 12 of 23 pairs that differ by 0.2 eV or more. Most compounds, and interface energies, are unchecked. The calculated gaps are 0.11 to 0.14 eV under the measured ones in Hara's thesis (Kyoto University). So these values are this method's, and aren't known to be a real contact's.", "properties": {}}, "notes": ["with one cell, the barrier is that of the arrangement found, and another search could give a different one", "arsenic's chemical potential is against its layers as r²SCAN relaxed them, which lie much further apart than in grey arsenic", "every interface is clean and at 0 K; the search lets the outer 3 to 4 Å of each crystal mix, which for a reactive metal can take up most or all of the contact, as that may be only 11 Å thick", "the search is short and can miss the lowest arrangement, and the barriers have no image lowering or band bending", "the k-mesh is shifted to leave out the zone's centre, so states at a band's very edge aren't sampled; a negative barrier means that the Fermi level lies in the band, and its size is rough", "VASP supplied the band edges' small steps from the k-mesh to the true extrema, and the spin–orbit shift"], "electron_barrier_eV": 0.72, "hole_barrier_eV": 1.5, "hse06_band_gap_eV": 2.22, "interface_energy_J_per_m2": 1.2, "interface_energy_with_no_reservoir_J_per_m2": 1.5, "values_are": "means over the cells", "cells_without_a_result": 0, "barrier_standard_error_eV": 0.27, "barrier_standard_error_is": "from the 0.27 eV by which such a contact's cells usually scatter", "chemical_potentials_against_the_elements_eV": {"Si": -0.36, "C": -0.36, "Pd": -0.52, "As": -0.26}, "cells": [{"contact_face": "(100)", "contact_strains_percent": [2.1, 2.1], "area_angstrom2": 37.9, "formula": "C36As24Pd12Si40", "electron_barrier_eV": 0.72, "hole_barrier_eV": 1.5, "interface_energy_J_per_m2": 1.2, "k_mesh": [4, 4, 1], "largest_force_eV_per_angstrom": 0.039, "relaxation_settled": true, "thickest_mixed_layer_angstrom": 0.0, "contact_atoms": 36, "contact_atoms_over_3.6_angstrom_from_the_semiconductors": 24, "structure_from_the_learned_potential": {"lattice_angstrom": [[6.157, 0.0, 0.0], [0.0, 6.157, 0.0], [-1.54, 1.718, 39.66]], "species": ["As", "As", "As", "As", "Pd", "Pd", "As", "As", "Si", "Si", "Si", "Si", "C", "C", "C", "C", "Si", "Si", "Si", "Si", "C", "C", "C", "C", "Si", "Si", "Si", "Si", "C", "C", "C", "C", "Si", "Si", "Si", "Si", "C", "C", "C", "C", "Si", "Si", "Si", "Si", "C", "C", "C", "C", "Si", "Si", "Si", "Si", "C", "C", "C", "C", "Si", "Si", "Si", "Si", "C", "C", "C", "C", "Si", "Si", "Si", "Si", "C", "C", "C", "C", "Si", "Si", "Si", "Si", "C", "C", "C", "C", "Si", "Si", "Si", "Si", "As", "As", "Pd", "Pd", "As", "As", "As", "As", "Pd", "Pd", "As", "As", "As", "As", "Pd", "Pd", "As", "As", "As", "As", "Pd", "Pd", "As", "As", "As", "As", "Pd", "Pd"], "cartesian_positions_angstrom": [[0.824, 3.511, -15.207], [5.334, 0.432, -15.208], [2.307, 0.408, -13.531], [3.855, 3.486, -13.528], [1.498, 4.249, -12.776], [4.66, 1.172, -12.776], [0.84, 1.894, -12.305], [5.32, 4.974, -12.304], [1.933, 4.602, -10.38], [4.222, 1.524, -10.379], [4.306, 4.635, -10.228], [1.85, 1.556, -10.228], [1.538, 6.131, -9.29], [4.618, 3.052, -9.29], [1.56, 3.111, -9.246], [4.596, 0.033, -9.246], [6.152, 0.003, -8.21], [0.004, 3.082, -8.21], [3.069, 0.004, -8.135], [3.088, 3.083, -8.135], [0.008, 1.542, -7.108], [6.149, 4.621, -7.106], [3.076, 1.543, -7.062], [3.081, 4.622, -7.062], [4.63, 1.54, -5.992], [1.528, 4.618, -5.991], [1.531, 1.542, -5.987], [4.626, 4.621, -5.986], [1.535, 0.0, -4.903], [1.534, 3.08, -4.901], [4.622, 0.003, -4.902], [4.622, 3.079, -4.903], [3.079, 3.079, -3.81], [3.079, 0.0, -3.81], [6.157, 3.079, -3.81], [6.157, 0.0, -3.81], [3.079, 4.618, -2.721], [3.079, 1.539, -2.721], [6.157, 4.618, -2.721], [6.157, 1.539, -2.721], [4.618, 1.539, -1.633], [4.618, 4.618, -1.633], [1.539, 1.539, -1.633], [1.539, 4.618, -1.633], [4.618, 3.079, -0.544], [4.618, 0.0, -0.544], [1.539, 3.079, -0.544], [1.539, 0.0, -0.544], [0.0, 0.0, 0.544], [0.0, 3.079, 0.544], [3.079, 0.0, 0.544], [3.079, 3.079, 0.544], [0.0, 1.539, 1.633], [0.0, 4.618, 1.633], [3.079, 1.539, 1.633], [3.079, 4.618, 1.633], [1.539, 4.618, 2.721], [1.539, 1.539, 2.721], [4.618, 4.618, 2.721], [4.618, 1.539, 2.721], [1.539, 0.0, 3.81], [1.539, 3.079, 3.81], [4.618, 0.0, 3.81], [4.618, 3.079, 3.81], [3.083, 3.071, 4.897], [3.081, 0.002, 4.901], [6.155, 3.081, 4.901], [6.153, -0.009, 4.897], [6.148, 1.532, 5.977], [3.088, 4.61, 5.977], [6.152, 4.619, 6.008], [3.084, 1.54, 6.006], [1.568, 4.598, 7.068], [1.512, 1.519, 7.067], [4.642, 1.545, 7.096], [4.594, 4.625, 7.097], [1.48, 3.055, 8.145], [1.598, 6.135, 8.145], [4.604, 3.092, 8.2], [4.633, 0.014, 8.203], [0.062, 5.81, 9.14], [3.019, 2.732, 9.139], [6.134, 3.437, 9.286], [3.102, 0.359, 9.287], [2.438, 3.605, 11.235], [0.641, 0.527, 11.237], [0.048, 2.867, 11.688], [3.03, 5.945, 11.69], [5.366, 5.188, 12.468], [3.871, 2.111, 12.469], [0.72, 2.15, 14.132], [2.357, 5.23, 14.133], [6.141, 5.934, 14.797], [3.092, 2.858, 14.797], [3.788, 0.493, 15.479], [5.445, 3.572, 15.479], [2.365, 3.562, 17.114], [0.709, 0.482, 17.114], [6.158, 2.85, 17.795], [3.074, 5.929, 17.797], [3.796, 2.134, 18.472], [5.436, 5.213, 18.473], [0.718, 2.135, 20.114], [2.359, 5.214, 20.115], [6.156, 5.927, 20.79], [3.078, 2.85, 20.79], [3.792, 0.483, 21.472], [5.442, 3.561, 21.472], [2.366, 3.573, 23.107], [0.71, 0.494, 23.106], [6.167, 2.856, 23.79], [3.068, 5.934, 23.791]]}, "structure_relaxed_in_r2scan": {"lattice_angstrom": [[6.157, 0.0, 0.0], [0.0, 6.157, 0.0], [-1.54, 1.758, 39.648]], "species": ["As", "As", "As", "As", "Pd", "Pd", "As", "As", "Si", "Si", "Si", "Si", "C", "C", "C", "C", "Si", "Si", "Si", "Si", "C", "C", "C", "C", "Si", "Si", "Si", "Si", "C", "C", "C", "C", "Si", "Si", "Si", "Si", "C", "C", "C", "C", "Si", "Si", "Si", "Si", "C", "C", "C", "C", "Si", "Si", "Si", "Si", "C", "C", "C", "C", "Si", "Si", "Si", "Si", "C", "C", "C", "C", "Si", "Si", "Si", "Si", "C", "C", "C", "C", "Si", "Si", "Si", "Si", "C", "C", "C", "C", "Si", "Si", "Si", "Si", "As", "As", "Pd", "Pd", "As", "As", "As", "As", "Pd", "Pd", "As", "As", "As", "As", "Pd", "Pd", "As", "As", "As", "As", "Pd", "Pd", "As", "As", "As", "As", "Pd", "Pd"], "cartesian_positions_angstrom": [[0.826, 3.492, -15.22], [5.331, 0.413, -15.22], [2.292, 0.425, -13.513], [3.865, 3.503, -13.513], [1.498, 4.241, -12.801], [4.659, 1.162, -12.8], [0.82, 1.897, -12.3], [5.337, 4.975, -12.3], [1.925, 4.597, -10.391], [4.233, 1.519, -10.39], [4.305, 4.636, -10.228], [1.853, 1.557, -10.229], [1.536, 6.128, -9.296], [4.621, 3.049, -9.295], [1.562, 3.11, -9.249], [4.596, 0.031, -9.248], [6.153, 0.002, -8.218], [0.005, 3.08, -8.217], [3.07, 0.003, -8.14], [3.087, 3.081, -8.14], [0.009, 1.541, -7.109], [6.148, 4.62, -7.109], [3.075, 1.542, -7.062], [3.083, 4.62, -7.062], [4.632, 1.538, -5.996], [1.526, 4.617, -5.997], [1.529, 1.543, -5.99], [4.628, 4.621, -5.99], [1.535, -0.0, -4.903], [1.534, 3.081, -4.9], [4.623, 0.002, -4.9], [4.622, 3.078, -4.903], [3.079, 3.079, -3.81], [3.079, 0.0, -3.81], [6.157, 3.079, -3.81], [6.157, 0.0, -3.81], [3.079, 4.618, -2.721], [3.079, 1.539, -2.721], [6.157, 4.618, -2.721], [6.157, 1.539, -2.721], [4.618, 1.539, -1.633], [4.618, 4.618, -1.633], [1.539, 1.539, -1.633], [1.539, 4.618, -1.633], [4.618, 3.079, -0.544], [4.618, 0.0, -0.544], [1.539, 3.079, -0.544], [1.539, 0.0, -0.544], [0.0, 0.0, 0.544], [0.0, 3.079, 0.544], [3.079, 0.0, 0.544], [3.079, 3.079, 0.544], [0.0, 1.539, 1.633], [0.0, 4.618, 1.633], [3.079, 1.539, 1.633], [3.079, 4.618, 1.633], [1.539, 4.618, 2.721], [1.539, 1.539, 2.721], [4.618, 4.618, 2.721], [4.618, 1.539, 2.721], [1.539, 0.0, 3.81], [1.539, 3.079, 3.81], [4.618, 0.0, 3.81], [4.618, 3.079, 3.81], [3.084, 3.072, 4.9], [3.081, 0.004, 4.904], [6.154, 3.083, 4.904], [6.152, -0.007, 4.9], [6.148, 1.533, 5.978], [3.088, 4.612, 5.978], [6.153, 4.621, 6.009], [3.083, 1.542, 6.009], [1.57, 4.6, 7.074], [1.509, 1.522, 7.073], [4.642, 1.549, 7.102], [4.593, 4.628, 7.102], [1.482, 3.057, 8.149], [1.597, 6.136, 8.15], [4.602, 3.098, 8.207], [4.634, 0.019, 8.207], [0.059, 5.814, 9.143], [3.02, 2.736, 9.142], [6.13, 3.412, 9.292], [3.106, 0.333, 9.292], [2.447, 3.62, 11.239], [0.631, 0.541, 11.239], [0.053, 2.877, 11.725], [3.025, 5.956, 11.725], [5.377, 5.219, 12.47], [3.858, 2.14, 12.47], [0.729, 2.179, 14.152], [2.349, 5.258, 14.151], [6.145, 5.946, 14.822], [3.09, 2.868, 14.822], [3.781, 0.5, 15.484], [5.453, 3.579, 15.484], [2.363, 3.546, 17.125], [0.715, 0.468, 17.125], [6.16, 2.843, 17.797], [3.074, 5.921, 17.797], [3.802, 2.136, 18.467], [5.433, 5.215, 18.467], [0.721, 2.134, 20.115], [2.356, 5.212, 20.115], [6.155, 5.917, 20.785], [3.08, 2.838, 20.785], [3.793, 0.464, 21.46], [5.442, 3.542, 21.46], [2.369, 3.568, 23.095], [0.709, 0.49, 23.095], [6.163, 2.859, 23.768], [3.072, 5.937, 23.768]]}}], "notes_on_the_results": {"notes": ["the search could add or remove atoms at the chemical potentials given, as if from a reservoir, and the interface energy includes what that gained; had the two crystals been their only source, with pure elements left over, the same cells would give 1.50 J/m², or less if those elements reacted in turn"]}, "run_times": ["structure search with the learned potential PET-MAD (112 atoms): 613 s on 16 vCPUs (AMD EPYC).", "r²SCAN relaxation in our DFT code (112 atoms): 60 s on 16 vCPUs (AMD EPYC).", "r²SCAN single point in our DFT code (112 atoms): 262 s on 16 vCPUs (AMD EPYC)."]}